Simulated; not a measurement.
{"material": "amorphous Mg₆₁Ta₃₂Ni₇", "nominal_atomic_percent": {"Mg": 61.0, "Ni": 7.0, "Ta": 32.0}, "how_its_cells_were_made": "The learned potential PET-MAD-S 1.6 cooled 6 melts of about 100 atoms (starting temperature 2300 to 2500 K) at 26 to 77 K/ps, with its pressure corrected to DFT's, to 45% of their starting temperature, and then to 300 K in a few ps. VASP, in r²SCAN at one k-point, without spin, then relaxed each glass's atoms and volume at 0 K. So fast a quench leaves more disorder than a real glass has, and the composition may really crystallise or unmix.", "caution": "Some of these results are doubtful; see the notes after them.", "cell": "Number 6 of 6. One cell's values scatter about the glass's.", "atoms_in_the_cell": {"Mg": 61, "Ni": 7, "Ta": 32}, "structure": {"method": "A learned potential's quench, relaxed in r²SCAN by VASP.", "cubic_cell_side_angstrom": 12.667, "positions_angstrom": {"Mg": [[6.0, 1.86, 0.32], [6.32, 12.41, 7.49], [2.49, 3.48, 0.12], [10.53, 5.51, 0.32], [0.72, 1.96, 6.62], [4.03, 0.91, 4.84], [6.08, 10.34, 4.93], [3.52, 1.31, 2.03], [0.47, 4.97, 5.52], [8.73, 2.71, 8.29], [7.14, 12.2, 11.27], [9.49, 0.08, 9.42], [4.33, 11.85, 9.63], [10.0, 7.5, 6.66], [2.92, 2.93, 9.8], [8.59, 7.84, 9.35], [3.63, 8.84, 9.61], [6.83, 1.77, 3.59], [10.85, 4.53, 7.26], [2.7, 6.36, 4.29], [8.85, 10.31, 7.0], [11.77, 2.23, 9.18], [5.11, 5.01, 8.6], [3.42, 0.73, 11.84], [8.03, 4.96, 10.13], [5.94, 7.27, 10.56], [3.92, 10.43, 6.98], [11.72, 2.71, 4.16], [4.98, 4.07, 2.03], [1.0, 4.73, 8.49], [8.25, 0.18, 1.4], [6.12, 2.77, 6.48], [5.21, 5.66, 5.41], [3.09, 6.99, 7.3], [2.26, 3.54, 3.51], [6.62, 10.03, 9.34], [1.14, 0.48, 3.37], [5.42, 11.91, 2.33], [12.67, 2.8, 1.39], [7.63, 4.75, 0.5], [9.07, 3.23, 5.26], [0.19, 7.46, 7.57], [7.01, 7.68, 4.21], [2.7, 6.09, 10.65], [5.12, 4.46, 11.6], [9.64, 2.92, 1.87], [10.14, 5.81, 3.84], [5.91, 7.24, 0.78], [7.83, 5.48, 6.94], [8.5, 11.61, 3.96], [11.15, 6.34, 9.91], [6.01, 8.01, 7.19], [5.95, 2.04, 9.69], [5.12, 10.23, 12.37], [0.02, 4.21, 11.34], [3.05, 6.09, 1.34], [8.71, 0.56, 6.26], [8.58, 2.28, 11.49], [7.33, 4.78, 3.51], [3.2, 3.79, 6.42], [3.48, 0.98, 7.58]], "Ni": [[0.95, 1.87, 11.27], [8.47, 6.91, 11.84], [9.12, 10.36, 10.11], [4.8, 3.32, 4.36], [4.26, 8.35, 5.05], [9.58, 1.2, 3.79], [10.8, 1.74, 6.68]], "Ta": [[0.46, 6.97, 0.01], [8.01, 9.34, 12.11], [11.06, 9.42, 8.93], [2.8, 8.52, 12.55], [1.82, 9.05, 5.48], [4.39, 8.93, 2.59], [1.3, 11.75, 5.99], [0.66, 12.67, 0.29], [1.39, 0.2, 9.43], [11.45, 7.86, 2.03], [7.2, 9.7, 2.08], [3.1, 10.86, 4.03], [11.75, 9.89, 6.12], [0.65, 8.53, 10.51], [1.14, 10.24, 8.37], [12.66, 10.47, 3.36], [1.63, 8.31, 2.49], [0.09, 9.91, 0.45], [10.65, 8.51, 11.85], [11.16, 0.2, 2.01], [12.34, 7.64, 4.6], [12.1, 11.41, 10.55], [11.85, 12.24, 7.7], [11.26, 12.37, 4.9], [10.05, 11.56, 12.25], [2.15, 10.83, 11.23], [10.0, 10.23, 1.76], [2.61, 10.96, 1.39], [11.24, 1.28, 11.99], [0.33, 5.68, 2.55], [8.7, 7.55, 1.67], [9.81, 8.98, 4.07]]}}, "density": {"method": "The volume that VASP's r²SCAN gave after the learned potential's quench.", "known_error": "Against 31 measured amorphous metals it was 3% high on average, and its root-mean-square error in a change was 9%.", "g_per_cm3": 6.28}, "resistivity": {"method": "Calculated by the Kubo–Greenwood formula, in r²SCAN without spin, by our plane-wave PAW DFT code, at 500 eV on a shifted 3×3×3 mesh. The formula's delta function is broadened to a half-width of 0.1 eV at 1/e of its height. The conductivity is averaged over the axes. The structure is VASP's relaxed one, with no thermal motion, so the temperature enters only by the Fermi function. Spin–orbit coupling, localisation beyond the cell, and a real sample's impurities, voids and surfaces are left out.", "known_error": "It narrowly missed our bar on 93 measured amorphous metals with under 40% of Mn, Fe and Co. It was about 10% low on average, and the root-mean-square error of the logarithm was 26% (32% among films), against 53% for one constant. By a split made afterwards, the 71 that are based on transition metals give 21% against 28%, with 83% of clearly different pairs in the right order, where our bar is 85%. All ten that measure over 300 µΩ cm came out at 0.4 to 0.7 of that. Only one of the 93 held nitrogen, and none was a boride or phosphide of an early transition metal.", "at_300_k_microohm_cm": 142.0, "at_other_broadenings_microohm_cm": {"0.05 eV": 147.0, "0.2 eV": 135.0, "0.4 eV": 132.0}, "notes_on_the_results": {"cautions": ["Among the checked alloys that were calculated at 100 to 200 µΩ cm, one constant did as well as this method (22%), so a small difference from another such alloy may not be real."]}}, "density_of_states": {"method": "Our sums over the same levels, in r²SCAN without spin, by our plane-wave PAW DFT code, each broadened by exp(−x²/s²) with s = 0.15 eV, and counting both spins.", "known_error": "It wasn't checked against measurements. A measured Sommerfeld coefficient is larger than the bare one, by the electrons' coupling to vibrations and spins.", "at_the_fermi_level_per_ev_and_atom": 0.58}, "notes_on_the_results": {"caution": ["Some or all of this alloy's cells have partly unmixed, into domains about as wide as a cell. So the values can depend on the cell's size, and needn't be a uniform glass's."]}, "run_times": ["r²SCAN ground state and Kubo–Greenwood sums in our DFT code (100 atoms): 454 s on 16 vCPUs (Intel Xeon)."]}